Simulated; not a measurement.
{"formula": "Hg2GeS", "space_group": "R3m", "property": "Bader charges", "method": {"name": "r²SCAN+rVV10, with Bader's analysis of the density", "program": "our DFT code", "known_error": "In our tests on over 100 crystals, our DFT code's and VASP's mean charges of an element differed by 0.01 e in the median, and by about 0.3 e at most, in perchlorates, where our DFT code's match a calculation with all the electrons."}, "notes": ["A Bader charge is not an oxidation state: in a salt it's usually smaller, and in an alloy it also counts how the atoms share the space.", "Our own script averages the atoms' charges, and gives any maximum of the density on a bond between two like atoms of a non-metal or metalloid to those atoms.", "The values leave out spin–orbit coupling.", "The remaining notes are on the crystal's structure and ground state.", "Without spin–orbit coupling, a narrow gap in r²SCAN+rVV10 of a compound of Sb, Te, Hg or Tl can be too wide as well as too narrow.", "With spin–orbit coupling a gap in r²SCAN+rVV10 is usually too narrow, so it needn't be nearer the real one than the gap without."], "values": {"mean_charges_e": {"Hg": 0.0, "Ge": 0.77, "S": -0.78}, "mean_basin_volumes_Å3": {"Hg": 29.2, "Ge": 19.2, "S": 23.9}}, "structure": {"cell": {"a": 3.409, "c": 30.264}, "sites": [["Hg", "3a", 0, 0, 0], ["Hg", "3a", 0, 0, 0.4242], ["Ge", "3a", 0, 0, 0.5688], ["S", "3a", 0, 0, 0.8569]], "relaxed_in": "r²SCAN+rVV10", "starting_structure": "a calculated one from the Alexandria database"}, "ground_state": {"method": "r²SCAN+rVV10", "program": "our DFT code", "energy_above_hull_meV_per_atom": 71, "magnetic_order": "none"}, "notes_on_the_results": {"notes": ["The remaining notes are on the crystal's structure and ground state.", "The crystal's relaxation began in space group Cm with 4 atoms in the primitive cell, and ended within 0.03 Å of the higher symmetry of space group R3m."]}, "run_times": {"this_property": ["Our DFT code, r²SCAN+rVV10 single point with Bader charges (4 atoms, 363 k-points): 25 s on 4 vCPUs (Intel Xeon)."]}}